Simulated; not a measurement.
{"material": "amorphous Ge₂₅Ga₁₉Se₄₆Te₁₀", "family": "infrared chalcogenide glasses", "design": {"base": "Se", "second": "Te", "second_percent": 10, "third": "Ge", "third_percent": 25, "fourth": "Ga", "fourth_percent": 19}, "nominal_atomic_percent": {"Ga": 19.0, "Ge": 25.0, "Se": 46.0, "Te": 10.0}, "method": "One cell of this glass, which learned potentials quenched from the melt and DFT then relaxed. One cell's values scatter about the glass's. The melts were cooled under a load, which was chosen to bring six trial glasses near their measured densities. So fast a quench leaves more disorder than a real glass has, and the composition may really crystallise or unmix. VASP then calculated the cells in r²SCAN+rVV10 at one k-point, without spin. A cell counts as relaxed if no force is over 0.15 eV/Å. A learned potential proposes how the ions follow a strain or a field, and directions in which it slides are pinned. That can leave one cell's modulus a fifth too high. The moduli are Voigt's averages, an upper bound. Neighbours are counted within 0.4 Å of the sum of their covalent radii but not across four-membered rings, and their means are over the atoms. The mean bond length averages each kind of bond's median. The formation energy is from the elements' crystals and molecules, whose runs had their own cutoff and k-meshes, with no correction. The electrons' responses are plain r²SCAN's. The spectrum is of independent electrons on a finer mesh, with the empty bands raised by HSE06's shift. Tauc's line is fitted where α is 100,000 to 400,000 per cm. The index is at 1550 nm, from that spectrum alone. The index leaves out the defects' absorption, below the Tauc gap or under 0.25 eV in r²SCAN. A nearly gapless cell's index can be a fifth from the others'.", "check_against_measurements": {"summary": "Against measurements on chalcogenide films and glasses, this method's mean error, and its root-mean-square error in a change, were: density 3% low and 4% (32 cases, and 1 with no value); Young's modulus 14% low and 20% (32 cases); index 7% high and 11% (18 cases); dielectric constant κ 4% high and 24% (8 cases, and 2 with no value); Tauc gap 22% low and 29% (27 cases). Over amorphous materials of all sorts, they were 1% high and 2% for 50 bond lengths, and 1% high and 13% for 53 coordination numbers. Between like materials the Tauc gap did no better than predicting no change. There were too few cases to judge dielectric constant κ. No formation energy or thermal conductivity was compared.", "properties": {"density": {"bar": "met", "least_change_taken_as_resolved": "10%"}, "Young's modulus": {"bar": "missed, with an error in a change of 20%, against a bar of 13% and 44% for predicting no change", "least_change_taken_as_resolved": "22%"}, "refractive index": {"bar": "missed, with an error in a change of 11%, against a bar of 3.5% and 22% for predicting no change", "least_change_taken_as_resolved": "13%"}, "mean bond length": {"bar": "missed, with an error in a change of 2.7% among films, against a bar of 2% and 22% for predicting no change", "least_change_taken_as_resolved": "4%"}, "mean coordination number": {"bar": "missed, with an error in a change of 13% (15% among films), against a bar of 10% and 69% for predicting no change", "least_change_taken_as_resolved": "17%"}}, "failed": {"Tauc gap, between like materials": "an error in a change of 29%, against a bar of 9% and 24% for predicting no change"}}, "atoms_in_the_cell": {"Ga": 18, "Ge": 24, "Se": 44, "Te": 10}, "density_g_per_cm3": 4.967, "youngs_modulus_gpa": 33.653, "mean_coordination": 3.083, "mean_bond_length_angstrom": 2.525, "formation_energy_ev_per_atom": -0.313, "static_dielectric_constant": 16.805, "refractive_index": 3.219, "tauc_gap_ev": 1.089, "bulk_modulus_gpa": 23.152, "shear_modulus_gpa": 13.378, "electronic_dielectric_constant": 9.611, "hse06_gap_between_levels_at_gamma_ev": 1.185, "failures": [], "structure_from_the_learned_potential": {"cubic_cell_side_angstrom": 13.756, "positions_angstrom": {"Ga": [[11.485, 9.695, 10.628], [1.369, 9.88, 11.725], [7.047, 0.749, 7.687], [11.311, 10.424, 6.849], [9.727, 12.581, 9.557], [13.094, 7.601, 4.616], [8.052, 11.197, 12.377], [6.479, 0.648, 11.476], [3.476, 7.246, 12.902], [0.213, 13.42, 9.605], [2.821, 13.616, 12.372], [11.658, 0.061, 1.591], [1.703, 6.753, 9.782], [6.355, 12.424, 1.116], [11.944, 10.777, 3.431], [7.967, 9.617, 9.194], [13.287, 2.178, 3.418], [0.183, 2.015, 0.48]], "Ge": [[13.321, 4.528, 7.418], [13.754, 7.632, 2.215], [4.622, 7.732, 9.667], [3.917, 7.127, 5.962], [8.97, 6.351, 12.144], [9.866, 2.935, 12.963], [2.389, 6.979, 2.656], [7.159, 5.677, 7.948], [11.665, 2.134, 9.957], [10.175, 4.537, 5.392], [10.423, 5.621, 9.207], [4.066, 2.45, 0.605], [1.778, 10.008, 4.26], [11.871, 6.428, 0.688], [1.525, 2.894, 7.524], [3.893, 2.413, 10.062], [5.74, 11.289, 4.525], [0.642, 13.021, 5.945], [9.701, 3.305, 1.758], [6.588, 8.047, 3.222], [4.698, 4.176, 3.324], [3.904, 0.95, 6.711], [8.601, 7.047, 1.956], [7.097, 1.262, 4.159]], "Se": [[8.304, 0.824, 9.774], [12.771, 10.224, 8.692], [7.401, 2.862, 2.411], [1.661, 12.492, 7.976], [13.036, 8.771, 12.15], [9.658, 8.239, 10.149], [0.462, 2.126, 9.722], [2.382, 12.305, 4.504], [6.31, 8.238, 8.022], [7.448, 12.795, 3.311], [12.642, 5.153, 5.163], [11.165, 3.434, 7.875], [3.652, 5.842, 8.495], [0.085, 1.629, 5.796], [11.003, 8.987, 4.818], [10.2, 8.243, 0.575], [10.637, 11.712, 1.692], [0.907, 8.796, 6.078], [11.717, 13.71, 8.702], [4.356, 13.595, 10.492], [0.234, 3.886, 1.95], [7.821, 13.552, 13.279], [2.069, 2.189, 12.746], [5.583, 7.203, 11.691], [10.367, 5.441, 2.786], [1.786, 5.862, 11.946], [10.384, 11.654, 11.669], [0.778, 12.39, 11.759], [8.183, 4.831, 10.146], [12.136, 12.322, 5.376], [0.294, 0.175, 2.148], [7.414, 9.571, 4.944], [8.552, 1.462, 5.997], [2.547, 9.095, 9.574], [11.149, 4.913, 12.29], [10.857, 1.69, 3.303], [9.086, 11.215, 7.623], [5.419, 2.532, 8.026], [0.289, 10.118, 2.329], [3.934, 5.979, 1.2], [6.633, 11.033, 10.485], [3.734, 8.896, 3.454], [11.863, 1.24, 13.197], [4.753, 1.675, 4.442]], "Te": [[5.547, 12.461, 7.062], [6.908, 9.954, 0.592], [9.455, 6.708, 6.849], [2.998, 9.684, 13.642], [5.664, 3.04, 12.109], [13.23, 6.855, 8.497], [7.377, 5.363, 0.379], [6.224, 5.85, 4.907], [3.901, 13.394, 1.004], [2.428, 5.206, 4.682]]}}, "structure_relaxed_by_dft": {"cubic_cell_side_angstrom": 13.734, "positions_angstrom": {"Ga": [[11.407, 9.686, 10.55], [1.323, 9.867, 11.662], [7.021, 0.805, 7.697], [11.248, 10.451, 6.785], [9.736, 12.638, 9.508], [13.085, 7.569, 4.506], [8.06, 11.194, 12.323], [6.499, 0.691, 11.467], [3.448, 7.219, 12.892], [0.236, 13.434, 9.59], [2.842, 13.581, 12.354], [11.62, 13.704, 1.603], [1.702, 6.792, 9.701], [6.384, 12.367, 1.143], [11.931, 10.743, 3.411], [7.927, 9.756, 9.076], [13.233, 2.06, 3.465], [0.208, 1.944, 0.534]], "Ge": [[13.271, 4.553, 7.37], [0.028, 7.647, 2.089], [4.643, 7.817, 9.701], [3.974, 7.062, 6.023], [9.09, 6.297, 12.173], [9.854, 2.783, 12.901], [2.377, 6.937, 2.677], [7.095, 5.785, 8.015], [11.679, 2.193, 9.974], [10.051, 4.588, 5.392], [10.379, 5.692, 9.254], [4.087, 2.46, 0.631], [1.835, 9.968, 4.207], [11.92, 6.201, 0.772], [1.523, 2.946, 7.457], [3.885, 2.513, 10.045], [5.696, 11.243, 4.558], [0.657, 12.963, 5.918], [9.59, 3.188, 1.725], [6.584, 7.951, 3.252], [4.75, 4.16, 3.375], [3.852, 1.005, 6.769], [8.662, 7.053, 1.962], [7.002, 1.243, 4.149]], "Se": [[8.315, 0.903, 9.765], [12.693, 10.219, 8.616], [7.255, 2.798, 2.369], [1.64, 12.43, 7.968], [12.98, 8.75, 12.05], [9.471, 8.341, 10.175], [0.517, 2.168, 9.694], [2.486, 12.239, 4.571], [6.215, 8.377, 7.971], [7.442, 12.75, 3.367], [12.574, 5.154, 5.117], [11.121, 3.483, 7.899], [3.724, 5.87, 8.477], [0.044, 1.59, 5.845], [10.991, 8.967, 4.797], [10.361, 8.155, 0.627], [10.596, 11.61, 1.657], [0.951, 8.689, 5.997], [11.733, 0.019, 8.677], [4.364, 13.674, 10.459], [0.264, 3.785, 2.054], [7.826, 13.533, 13.278], [2.08, 2.166, 12.769], [5.59, 7.188, 11.705], [10.297, 5.31, 2.802], [1.788, 5.848, 11.843], [10.384, 11.683, 11.616], [0.777, 12.374, 11.74], [8.14, 4.844, 10.16], [12.107, 12.344, 5.323], [0.286, 0.08, 2.179], [7.398, 9.528, 4.932], [8.467, 1.551, 5.97], [2.541, 9.143, 9.521], [11.199, 4.741, 12.334], [10.797, 1.592, 3.316], [9.05, 11.346, 7.521], [5.432, 2.628, 8.01], [0.302, 10.149, 2.303], [3.764, 5.794, 1.127], [6.595, 11.113, 10.461], [3.792, 8.875, 3.343], [11.859, 1.159, 13.208], [4.644, 1.66, 4.452]], "Te": [[5.5, 12.491, 7.123], [6.966, 9.915, 0.576], [9.426, 6.792, 6.899], [2.998, 9.693, 13.559], [5.671, 3.092, 12.095], [13.201, 6.884, 8.436], [7.428, 5.336, 0.371], [6.332, 5.723, 4.97], [3.914, 13.336, 1.013], [2.48, 5.151, 4.752]]}}, "run_times": ["melt and quench on a learned NEP in LAMMPS, and an anneal on PET-MAD-S 1.6, 6 runs (96 to 104 atoms): 964 to 1,099 s each on 4 vCPUs (AMD EPYC).", "r²SCAN+rVV10 relaxation in VASP, 6 runs (96 to 104 atoms): 413 to 1,476 s each on 16 vCPUs (AMD EPYC, Intel Xeon).", "r²SCAN response to a field in VASP, 4 runs (96 to 104 atoms): 1,507 to 2,347 s each on 16 vCPUs (AMD EPYC, Intel Xeon).", "r²SCAN+rVV10 force constants in VASP, 4 runs (96 to 104 atoms): 477 to 585 s each on 16 vCPUs (AMD EPYC).", "r²SCAN+rVV10 elastic constants in VASP, 6 runs (96 to 104 atoms): 597 to 1,127 s each on 16 vCPUs (AMD EPYC).", "HSE06 levels in VASP, 4 runs (96 to 104 atoms): 190 to 247 s each on 16 vCPUs (AMD EPYC).", "r²SCAN optical spectrum in VASP, 4 runs (96 to 104 atoms): 285 to 758 s each on 16 vCPUs (AMD EPYC, Intel Xeon)."]}